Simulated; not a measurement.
{"formula": "CdSnAs2", "space_group": "I-42d", "property": "the elastic constants, and the bulk, shear and Young's moduli", "method": {"name": "small strains, starting from the crystal as relaxed in optB88-vdW", "program": "VASP 6.6.1", "run_in": "optB88-vdW", "as_run": ["VASP strained the relaxed crystal, in optB88-vdW."], "in_general": "The cell is strained slightly along each independent direction, its atoms are relaxed, and the elastic constants are read from the stresses, in the ground state's own method and magnetic order. The moduli are Hill's means for a dense polycrystal at 0 K. They say how a perfect crystal gives at first, and nothing of when it yields or breaks. Our DFT code, VASP or ABINIT gives the forces and stresses, and our own scripts fit the constants to them. Outside our DFT code they also relax the atoms, and they correct VASP's stress for its cutoff."}, "notes": ["VASP strained the relaxed crystal, in optB88-vdW."], "structure": {"cell": {"a": 6.194, "c": 12.151}, "sites": [["Cd", "4a", 0, 0, 0], ["Sn", "4b", 0, 0, 0.5], ["As", "8d", 0.2521, 0.25, 0.125]], "relaxed_in": "optB88-vdW", "starting_structure": "a calculated one from the Materials Project"}, "values": {"bulk_modulus_in_GPa": 49, "shear_modulus_in_GPa": 22, "Young's_modulus_in_GPa": 57}, "notes_on_the_results": {"notes": ["Elastic constants in GPa (atoms relaxed under strains of about 1%, x along a and y in the plane of a and b): C₁₁ = 68.0, C₁₂ = 39.6, C₁₃ = 39.7, C₃₃ = 66.3, C₄₄ = 30.3, C₆₆ = 29.5.", "A polycrystal, by Hill's mean: bulk modulus 48.9 GPa, shear modulus 22.0 GPa, Young's modulus 57.5 GPa, Poisson's ratio 0.30."]}, "run_times": {"this_calculation": ["The learned potential PET-OMat, finite-difference Hessian to precondition DFT's relaxation, 4 runs (8 atoms): 9 s each on 4 vCPUs (AMD EPYC), summing to 36 s.", "VASP, optB88-vdW relaxation in a fixed cell for the elastic constants, 4 runs (8 atoms, 11×11×11 k-mesh): from 12 min (2 steps) to 37 min (3 steps) on 16 vCPUs, summing to 96 min.", "Together these used 26 vCPU-hours."]}}